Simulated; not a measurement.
{"formula": "PtCu2AuZn4", "space_group": "Pmm2", "property": "orbital make-up of the electronic states", "method": {"name": "r²SCAN, with Löwdin's projections of the states", "program": "our DFT code", "known_error": "In our tests on 61 crystals, our DFT code and VASP agreed within 0.05 eV on a centre and 1 point on a share nine times in ten, but another choice of orbitals often changes a share by 10 to 60% of itself, and typically moves a centre by 0.1 eV, or by 0.3 for an early metal's d and 0.7 for a metal's p."}, "notes": ["Our DFT code projects the states on free atoms' orbitals, made orthogonal by Löwdin's method, and our own script averages over energy, so counts and shares are approximate.", "A shell's centre is the mean energy of the middle 80% of its filled states, over all its element's atoms, and its marks are the means around their 10% and 90% points. Its count includes its share of the bonds, so a formally empty shell has one too.", "In our tests against measurement (in arXiv:1505.05245 and arXiv:2007.11150), r²SCAN put the d states of Zn and Cd 1.6 to 3.2 eV too high.", "Energies are from the Fermi level, and states are counted down to −12 eV, or −17 for Zn 3d. A shell may have gaps between its marks, so its centre is a mean and needn't be a level. Weight in a distant band can pull a mark far out, and the centre too.", "Densities of states are of both spins, and are converged to about 5%, except beside narrow peaks and in dips. Those at the Fermi level are averaged over about 0.1 eV, so beside a steep edge they take in its tail.", "These states are calculated without spin–orbit coupling, which would split Au 5d and Pt 5d."], "caution": "Some of these results are doubtful; see the notes after them.", "values": {"filled_shells": {"Pt 5d": {"electrons_per_atom": 9.4, "centre_eV": -3.64, "lower_mark_eV": -6.1, "upper_mark_eV": -1.9}, "Cu 3d": {"electrons_per_atom": 9.8, "centre_eV": -3.13, "lower_mark_eV": -4.5, "upper_mark_eV": -2.3}, "Au 5d": {"electrons_per_atom": 9.8, "centre_eV": -5.53, "lower_mark_eV": -7.5, "upper_mark_eV": -3.6}, "Zn 3d": {"electrons_per_atom": 10.0, "centre_eV": -7.78, "lower_mark_eV": -8.3, "upper_mark_eV": -6.9}}, "states_at_the_fermi_level_per_eV_per_atom": 0.26, "mean_states_per_eV_per_atom_in_ranges_from_the_fermi_level": {"−1.5 to 0 eV": 0.29, "−0.3 to 0 eV": 0.27, "0 to 0.3 eV": 0.27, "0 to 1.5 eV": 0.25}, "shares_at_the_fermi_level_percent": {"Pt 5d": 10, "Cu 3d": 8, "Au 5d": 3, "Zn 3d": 1, "the rest": 78}, "states_at_the_fermi_level_per_eV_per_atom_of_its_element": {"Pt 5d": 0.21, "Cu 3d": 0.085, "Au 5d": 0.06, "Zn 3d": 0.006}}, "structure": {"cell": {"a": 4.383, "b": 5.474, "c": 4.584}, "sites": [["Pt", "1a", 0, 0, 0], ["Cu", "1b", 0, 0.5, -0.0018], ["Cu", "1c", 0.5, 0, 0.6371], ["Au", "1d", 0.5, 0.5, 0.6285], ["Zn", "2g", 0, 0.2425, 0.4986], ["Zn", "2h", 0.5, 0.2454, 0.128]], "relaxed_in": "r²SCAN", "starting_structure": "a calculated one from the Open Quantum Materials Database"}, "ground_state": {"method": "r²SCAN", "program": "our DFT code", "energy_above_hull_meV_per_atom": 5, "magnetic_order": "none"}, "notes_on_the_results": {"notes": ["Within 1.5 eV of the Fermi level the density of states, per eV and atom and averaged over about 0.1 eV, is highest (0.33) at −0.60 eV. Within 1.5 eV of the Fermi level it is lowest (0.20) at +1.45 eV.", "The rest of the states lies in shells that aren't named, such as most elements' outer s, or in no orbital, as between the atoms. At the Fermi level it is so large that the named shells are a poor description. Most metals' empty p shells aren't projected on, so their neighbours' counts and shares take in part of that weight."]}, "run_times": {"this_property": ["Our DFT code, r²SCAN single point with density of states (8 atoms, 448 k-points, 2,520-point k-mesh for the density of states): 38 s on 16 vCPUs (AMD EPYC)."]}}